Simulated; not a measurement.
{"formula": "K2Sc2Sb2S", "space_group": "I4/mmm", "property": "band gap", "method": {"name": "HSE06, without phonons or spin–orbit coupling, but for the values that name the coupling", "program": "dft", "known_error": "In our tests HSE06 closed several narrow gaps, of up to 0.3 eV, and an optical one of 0.75 eV. A zero can also be false where the real crystal has a lower symmetry."}, "notes": ["The calculation keeps the crystal's symmetry, so it could miss a gap that needs orbitals or charges to order, or atoms to pair."], "structure": {"cell": {"a": 4.899, "c": 17.511}, "sites": [["K", "4e", 0, 0, 0.181], ["Sc", "4c", 0, 0.5, 0], ["Sb", "4e", 0, 0, 0.3905], ["S", "2a", 0, 0, 0]], "relaxed_in": "r²SCAN+rVV10", "starting_structure": "a calculated one from the Alexandria database"}, "values": {"band_gap_eV": 0.0, "band_gap_with_spin_orbit_eV": 0.0}, "ground_state": {"method": "r²SCAN+rVV10", "program": "dft", "energy_above_hull_meV_per_atom": 0, "band_gap_eV": 0.0, "band_gap_with_spin_orbit_eV": 0.0, "magnetic_order": "none"}, "notes_on_the_results": {"notes": ["The valence and conduction bands overlap, by at least 0.50 eV.", "When HSE06 is made self-consistent with spin–orbit coupling, any gap is still under 0.05 eV."]}, "run_times": {"this_property": ["HSE06 single point with band energies (7 atoms, 64 k-points, bands at 6 k-points): 19 s on 16 vCPUs (Intel Xeon).", "HSE06+SOC single point with band energies (7 atoms, 64 k-points, bands at 2 k-points): 1.7 min on 16 vCPUs (AMD EPYC).", "Together these used 32 vCPU-minutes."]}}